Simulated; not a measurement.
{"formula": "Ca5LaGa6", "space_group": "Cmmm", "property": "Bader charges", "method": {"name": "r²SCAN, with Bader's analysis of the density", "program": "our DFT code", "known_error": "In our tests on over 100 crystals, our DFT code's and VASP's mean charges of an element differed by 0.01 e in the median, and by about 0.3 e at most, in perchlorates, where our DFT code's match a calculation with all the electrons."}, "notes": ["A Bader charge is not an oxidation state: in a salt it's usually smaller, and in an alloy it also counts how the atoms share the space.", "Our own script averages the atoms' charges, and gives any maximum of the density on a bond between two like atoms of a non-metal or metalloid to those atoms.", "Electrons between the atoms, as in an electride, count as an atom's unless the density has a maximum there."], "structure": {"cell": {"a": 5.206, "b": 15.616, "c": 7.321}, "sites": [["Ca", "2a", 0, 0, 0], ["Ca", "4i", 0, 0.3354, 0], ["Ca", "4j", 0, 0.3291, 0.5], ["La", "2d", 0, 0, 0.5], ["Ga", "4l", 0, 0.5, 0.2448], ["Ga", "8n", 0, 0.1679, 0.2392]], "relaxed_in": "r²SCAN", "starting_structure": "a calculated one from the Alexandria database"}, "values": {"mean_charges_e": {"Ca": 1.31, "La": 1.22, "Ga": -1.29}, "mean_basin_volumes_Å3": {"Ca": 14.8, "La": 25.1, "Ga": 33.1}}, "ground_state": {"method": "r²SCAN", "program": "our DFT code", "energy_above_hull_meV_per_atom": 74, "magnetic_order": "none"}, "run_times": {"this_property": ["Our DFT code, r²SCAN single point with Bader charges (12 atoms, 320 k-points): 15 s on 16 vCPUs (AMD EPYC)."]}}